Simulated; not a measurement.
{"formula": "Sr2Zn2As3", "space_group": "C2/m", "property": "dielectric response", "method": {"name": "r²SCAN perturbation theory, at 0 K", "program": "dft", "known_error": "In our tests against measurements, in r²SCAN, electronic permittivities of main-group and closed-shell compounds were typically 4% too high (65 crystals), and static ones under 20 were 4% off (85, mostly measured at room temperature)."}, "notes": ["In our tests on crystals that have gaps under 1.5 eV and no Pb or Bi, the electronic permittivity was up to 40% off.", "The indices and the reflectance, at normal incidence, hold well below the gap and above the vibrations, and the polarisability is by Clausius and Mossotti's relation. A single permittivity is a mean over directions, and the single index and the reflectance follow from the mean electronic permittivity. The principal indices are listed lowest first, and the birefringence is their spread.", "Tensors have x along a and y in the plane of a and b, and a Born tensor is that of the atom at its site's listed position, with a row for each direction of the field. An element's sites are numbered in the structure's order.", "The listed frequencies are harmonic, at Γ and transverse, with each degenerate set given once. Stability away from Γ wasn't calculated."], "caution": "Some of these results are doubtful; see the notes after them.", "structure": {"cell": {"a": 16.28, "b": 4.28, "c": 11.967, "beta": 126.31}, "sites": [["Sr", "4i", 0.1069, 0, 0.4505], ["Sr", "4i", 0.2337, 0, 0.8369], ["Zn", "4i", 0.0879, 0, 0.1493], ["Zn", "4i", 0.4618, 0, 0.187], ["As", "4i", 0.109, 0, 0.9563], ["As", "4i", 0.3498, 0, 0.7059], ["As", "4i", 0.4252, 0, 0.3751]], "relaxed_in": "r²SCAN", "starting_structure": "a measured one from the Crystallography Open Database"}, "values": {"static_permittivity": 18.7, "electronic_permittivity": 11.1, "ionic_permittivity": 7.53, "refractive_index": 3.34, "principal_refractive_indices": [3.191, 3.386, 3.432], "birefringence": 0.241, "reflectance_below_the_gap": 0.29, "electronic_polarisability_Å3_per_formula_unit": 30.9, "static_permittivity_tensor": [[18.3, 0, 0], [0, 17.8, 0], [0, 0, 19.9]], "electronic_permittivity_tensor": [[10.3, 0, -0.5], [0, 11.5, 0], [-0.5, 0, 11.6]], "born_charges_e": [{"site": "Sr1", "mean": 2.49, "tensor": [[2.4, 0, 0], [0, 2.33, 0], [-0.27, 0, 2.73]]}, {"site": "Sr2", "mean": 2.42, "tensor": [[2.93, 0, 0.34], [0, 2.02, 0], [0.87, 0, 2.3]]}, {"site": "Zn1", "mean": 1.86, "tensor": [[1.9, 0, -0.36], [0, 2.12, 0], [-0.46, 0, 1.55]]}, {"site": "Zn2", "mean": 1.78, "tensor": [[1.69, 0, -0.32], [0, 2.05, 0], [-0.71, 0, 1.6]]}, {"site": "As1", "mean": -3.1, "tensor": [[-3.2, 0, -0.02], [0, -3.1, 0], [-0.06, 0, -3.01]]}, {"site": "As2", "mean": -3.16, "tensor": [[-3.43, 0, -0.06], [0, -3.38, 0], [0.24, 0, -2.66]]}, {"site": "As3", "mean": -2.28, "tensor": [[-2.3, 0, 0.41], [0, -2.03, 0], [0.38, 0, -2.52]]}], "infrared_active_frequencies_cm-1": [72, 81, 88, 102, 102, 103, 119, 122, 131, 133, 143, 152, 159, 170, 180, 190, 193, 211], "permittivity_that_each_adds": [0.23, 0.03, 0.0, 0.01, 0.03, 0.22, 0.23, 1.23, 0.08, 0.45, 1.38, 1.09, 0.12, 1.35, 0.08, 0.25, 0.56, 0.19], "other_optical_frequencies_cm-1": [63, 63, 65, 83, 83, 92, 96, 106, 108, 118, 124, 131, 146, 154, 172, 173, 187, 190, 200, 208, 241], "highest_polar_longitudinal_frequency_cm-1": 222}, "ground_state": {"method": "r²SCAN", "program": "dft", "energy_above_hull_meV_per_atom": 0, "magnetic_order": "none"}, "notes_on_the_results": {"notes": ["The k-mesh may be coarse for the vibrations. It wasn't refined further, since a small error in their forces would change the static permittivity by under 4%.", "The least direct gap is only 0.40 eV in r²SCAN, whose gaps are usually too narrow, so the electronic permittivity and the figures that follow from it may be too large. In our tests r²SCAN's ε∞ was 7% above measurement in GaAs, but 29% in Cu₂O, whose band edge has d states.", "Of the 7.53 that the ions add to the mean permittivity, 1.38 comes from the vibration at 143 cm⁻¹ (kinetic energy 60% As, 25% Sr and 14% Zn), 1.35 from that at 170 cm⁻¹ (54% As and 42% Zn) and 1.23 from that at 122 cm⁻¹ (58% Sr and 33% As). The lowest vibration that adds 0.1 or more is at 72 cm⁻¹ (57% Sr, 29% Zn and 15% As), and adds 0.23. The polar vibrations' mean frequency, weighted by what each adds and taken over inverse squares, is 138 cm⁻¹.", "The lowest optical vibration's kinetic energy is 53% As, 29% Sr and 19% Zn, and the highest one's 94% As.", "The structure's symmetry forbids piezoelectricity.", "The remaining notes are on the crystal's structure and ground state.", "In r²SCAN, a gap as narrow as this crystal's is often half the real one, or less."]}, "run_times": {"this_property": ["r²SCAN DFPT Γ-point phonons, permittivity and Born charges with their ground state (14 atoms, 120 k-points, further k-points of its own for the field's response): 12 s on one H100 GPU."]}}